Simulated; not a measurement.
{"formula": "CsFeMo2O8", "space_group": "P-3", "property": "altermagnetism and spin splitting", "method": {"name": "r²SCAN+U (U = 2.5 eV on Fe and 2.7 eV on Mo)", "program": "dft", "known_error": "Its classing of a given order agreed with a second analysis for all 137 antiferromagnets in our tests, so it is as sure as the calculated order and structure."}, "notes": ["These values belong to the calculated collinear order, which may well not be the real one, and another order would have others.", "The remaining notes are on the crystal's structure and ground state.", "In our tests on oxides, the gap in r²SCAN with a U missed measured ones by 0.5 eV on average, and was about as often too wide as too narrow.", "r²SCAN+U can choose the wrong magnetic order, or give one to a crystal that really has none."], "structure": {"cell": {"a": 5.567, "c": 8.219}, "sites": [["Cs", "1a", 0, 0, 0], ["Fe", "1b", 0, 0, 0.5], ["Mo", "2d", "1/3", "2/3", 0.2928], ["O", "2d", "1/3", "2/3", 0.083], ["O", "6g", 0.0882, 0.3248, 0.3577]], "relaxed_in": "r²SCAN+U (U = 2.5 eV on Fe and 2.7 eV on Mo)", "starting_structure": "a calculated one from the Materials Project"}, "values": {"is_altermagnet": false, "largest_spin_moment_within_a_sphere_μB": 4.05}, "ground_state": {"method": "r²SCAN+U", "program": "dft", "energy_above_hull_meV_per_atom": 0, "magnetic_order": "antiferromagnetic"}, "notes_on_the_results": {"notes": ["In the calculated order, spins are opposed in 2/3 of the Fe–Fe pairs at 5.57 Å. The real crystal's pattern can be another.", "It isn't an altermagnet, since a translation takes one spin's atoms to the other's, which makes the two spins' bands the same at every k-point. None of the orders that were searched is one."]}}